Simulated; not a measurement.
{"formula": "Ba3ZnSb2O9", "space_group": "P6_3/mmc", "property": "relaxed structure and formation energy", "method": {"name": "r²SCAN", "program": "dft", "known_error": "On oxides and halides in our tests, it missed measured formation enthalpies by 0.07 eV per atom and volumes by 1% on average. Its competing phases and elements may have used any of our builds. Put on one zero, their energies agreed within 0.13 meV per atom in nine of ten, but about one magnetic run in fifty ended in another state."}, "notes": ["A learned potential took the relaxation's first steps, and DFT finished it. No distortion of lower symmetry was looked for, except any that an order of spins or orbitals brings, so the crystal may be unstable against one.", "The values with spin–orbit coupling rest on a further run, with no atom moved. All the others leave it out.", "The hull is built from a list of measured and predicted phases of these elements, in the same method. Most of those were relaxed by a learned potential and then loosely by DFT, which in a few left the potential's cell as it was.", "A label such as Ba1 counts that element's sites, in the structure's order.", "The formation energy is relative to bcc Ba, hcp Zn, rhombohedral Sb and O₂ molecules.", "Our list of phases has no other structure of this formula, so none was compared.", "The gap in r²SCAN is typically 20 to 30% too narrow, by our tests."], "structure": {"cell": {"a": 5.865, "c": 14.493}, "sites": [["Ba", "2b", 0, 0, 0.25], ["Ba", "4f", "1/3", "2/3", 0.088], ["Zn", "2a", 0, 0, 0], ["Sb", "4f", "1/3", "2/3", 0.6516], ["O", "6h", 0.5185, 0.037, 0.25], ["O", "12k", 0.1693, 0.3386, 0.5841]], "relaxed_in": "r²SCAN", "before_relaxation": {"source": "a measured one from the Crystallography Open Database", "space_group": "P6_3/mmc", "cell": {"a": 5.854, "c": 14.45}, "sites": [["Ba", "2b", 0, 0, 0.25], ["Ba", "4f", "1/3", "2/3", 0.0898], ["Zn", "2a", 0, 0, 0], ["Sb", "4f", "1/3", "2/3", 0.6518], ["O", "6h", 0.5191, 0.0382, 0.25], ["O", "12k", 0.1693, 0.3386, 0.5843]]}}, "values": {"formation_energy_eV_per_atom": -2.322, "energy_above_hull_meV_per_atom": 0, "cohesive_energy_eV_per_atom": 4.87, "band_gap_eV": 3.08, "gap_is_direct": true, "least_direct_gap_eV": 3.08, "density_g_per_cm3": 6.65, "volume_Å3_per_atom": 14.39, "magnetic_order": "none", "formation_energy_with_spin_orbit_eV_per_atom": -2.317, "band_gap_with_spin_orbit_eV": 3.09, "least_direct_gap_with_spin_orbit_eV": 3.09, "dimensions_of_bonding": 3, "is_polar": false, "nearest_neighbours_Å": {"Sb–O": 1.93, "Zn–O": 2.11, "Ba–O": 2.93}, "neighbours": {"Ba1": "12 O (6 at 2.94 and 6 at 2.96 Å) [BaO₁₂ anticuboctahedron]", "Ba2": "12 O (6 at 2.93, 3 at 3.00 and 3 at 3.01 Å) [BaO₁₂ cuboctahedron]", "Zn": "6 O at 2.11 Å [ZnO₆ octahedron]", "Sb": "6 O (3 at 1.93 and 3 at 2.07 Å) [SbO₆ octahedron, angles 78 to 97°]", "O1": "2 Sb at 2.07 Å (87° apart) and 4 Ba (2 at 2.94 and 2 at 3.01 Å)", "O2": "1 Sb at 1.93 Å, 1 Zn at 2.11 Å (Sb–O–Zn 175°) and 4 Ba (2 at 2.93, 1 at 2.96 and 1 at 3.00 Å)"}, "shortest_distances_of_other_pairs_Å": {"Sb–Sb": 2.85, "Ba–Sb": 3.47, "Ba–Zn": 3.62}, "lowest_mixture_of_other_formulas": [{"formula": "Ba4Sb2O9", "space_group": "P6_3/m", "share_of_atoms": 0.667, "formation_energy_eV_per_atom": -2.485, "structure_is_by_analogy": true}, {"formula": "BaSb2O6", "space_group": "P-31m", "share_of_atoms": 0.2, "formation_energy_eV_per_atom": -2.075, "structure_is_from": "the Materials Project"}, {"formula": "ZnO", "space_group": "P6_3mc", "share_of_atoms": 0.133, "formation_energy_eV_per_atom": -1.636, "structure_is_from": "the Materials Project"}], "energy_above_that_mixture_meV_per_atom": -32}, "measured": ["Measured at an unlisted temperature: a = 5.854 Å and c = 14.450 Å (Lufaso et al., Chemistry of Materials, 2005; COD 4000605). The relaxed volume is 0.7% larger. In the measured cell, the relaxed fractional coordinates put every atom within 0.03 Å of its measured place.", "Measured: volume 14.29 Å³/atom (diffraction)."], "notes_on_the_results": {"notes": ["Through its 12 O, Ba1 shares faces with 6 Ba, 2 Zn and 6 Sb, and corners with 12 Ba. Through its 12 O, Ba2 shares faces with 7 Ba, 3 Zn and 4 Sb, and corners with 9 Ba and 3 Sb. Through its 6 O, Zn shares faces with 8 Ba, and corners with 6 Sb. Through its 6 O, Sb shares faces with 7 Ba and 1 Sb, and corners with 3 Ba and 3 Zn.", "The relaxed crystal is itself among the listed phases, one from the Materials Project, and the Materials Project or the COD lists a sample in its space group.", "No moments survive from a start with parallel spins.", "The band gap is direct, at Γ."]}, "run_times": {"relaxation_and_ground_state": ["r²SCAN single point, 2 runs (30 atoms, 32 k-points): 15 s and 31 s (spin-polarised) on 4 vCPUs (Intel Xeon).", "r²SCAN single point (30 atoms, 147 k-points): 8 s on 16 vCPUs (AMD EPYC).", "r²SCAN relaxation (30 atoms, 32 k-points, 6 steps): 8 s on 16 vCPUs (AMD EPYC).", "r²SCAN single point with band energies (30 atoms, 32 k-points, bands at 40 k-points): 12 s on 16 vCPUs (AMD EPYC).", "r²SCAN single point with band energies (30 atoms, 32 k-points, bands at 3 k-points): 16 s on 4 vCPUs (Intel Xeon).", "r²SCAN+SOC single point with band energies (30 atoms, 32 k-points, bands at 7 k-points): 36 s on 16 vCPUs (Intel Xeon).", "Together these used 21 vCPU-minutes."]}}